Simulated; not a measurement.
{"subject": "Diffusion of Cl in place of Al, with one Al vacancy, along the coincidence interface of Al3Sc(111) with Si-terminated 3C-SiC(111)", "series": ["Vacancies, alone or with a guest, diffusing along the coincidence interface of Al3Sc(111) with Si-terminated 3C-SiC(111), in which the moving element changes", "Diffusion of Cl in place of Al, with one Al vacancy, along interfaces of Al3Sc (L12), in which the liner or cap changes"], "method": "Plane-wave PAW r²SCAN, at a cutoff of 390 eV, with no spin–orbit coupling, zero-point energy, tunnelling or entropy. The periodic cell has 200 sites and one defect, 11.6 Å from its images. Its size is fixed, as are the atoms at its second interface, 14.0 Å away through the Al3Sc and 10.4 Å on the other side. The perfect crystal's cell has 108 sites, and meshes that are about as dense. A learned potential proposed the defect's forms and the hops between them, some of several atoms at once, from 4.5 Å into the Al3Sc, where heights are negative, to 1.0 Å beyond the interface. The guest wasn't tried on the sites of the SiC or inside that, where it may lie lower. An optimiser of ours then relaxed on r²SCAN's forces the forms that might be lowest, and the forms and saddles of the lowest routes, aiming at 0.03 eV/Å, on 4 k-points and with a Gaussian smearing of 0.25 eV. Those runs had no spin. It passed by those of the host's hops that the potential, corrected by the case's DFT results, put about 0.3 eV or more under their route's top. Hops in which atoms pass from site to site in a ring round the cell, or that take an antisite about half its width from the rest of the defect, were left out. Each relaxed hop was traced from end to end, in steps that move no atom by more than about 1 Å, so a short one may have no points but its ends and its top. No frequencies were calculated. Each energy is a single point on 20 k-points, with a search for lower electronic states, extrapolated from a smearing of 0.15 eV. There the program solves a few k-points and interpolates to the rest, and the search's trials take a coarser mesh. The other methods are such single points on r²SCAN's deciding structures, on 20 k-points, scaled to their own volume of Al3Sc: PBEsol (390 eV, lengths × 0.9961) and RPBE (390 eV, lengths × 1.0128). Lengths, charges and moments are r²SCAN's. A route is a chain of hops that carries Cl on without end, at least partly along the named direction, and its migration barrier is its highest point over that defect's lowest form. A guest and its vacancy or extra atom travel together, within about half the cell's width, so routes on which they part are left out. Of the host's atoms only Al was sent from site to site, so forms and routes with antisites weren't sought, though any that turned up count. They could raise or lower the barrier. Each migration barrier counts from the lowest state in its own cell, so where the interface binds the mover it can have a higher one than the crystal and still carry more.", "known_errors": "In random cases without a gap, a second search, twice as hard and on another potential, changed the easiest direction's value by 0.03 eV on average (2% of the mean value), and by over 0.1 eV in 4 of 32, and the other direction's by 0.02 eV on average (1% of the mean value), and by over 0.1 eV in 3 of 32. In tests, mostly of metals' grain boundaries, a new search in a cell of about twice the area changed the easiest direction's value by 0.15 eV on average (8% of the mean value), and by over 0.1 eV in 7 of 12, and the other direction's by 0.13 eV on average (6% of the mean value), and by over 0.1 eV in 3 of 11. One ordered boundary or interface at 0 K isn't a real one, which is more disordered and has many routes. ", "lab_check": "This sort missed its lab check, of activation energies along wires' interfaces. Differences between liners or caps were off by 0.39 eV, or 128% of their measured size. Real liners and caps are often amorphous, and ours are crystals.", "clean_interface": {"method": "r²SCAN", "surface_cells_of_wire_and_partner": [4, 13], "angle_between_their_shortest_lattice_vectors_deg": 13.9, "wire_strain_percent": 0, "partner_principal_strains_percent": [4.1, 4.1], "wire_thickness_A": 14.0, "partner_thickness_A": 10.4, "wire_atoms_in_a_full_layer": 16, "wire_atoms_added_at_the_interface": 0, "wires_outer_layers": [{"atoms": 16, "spacing_from_the_partners_first_layer_A": 2.46}], "pairs_across_the_interface": {"Al-C": {"shortest_A": 3.12}, "Al-Si": {"shortest_A": 2.53, "within_2.78_A": {"pairs_per_nm2": 7.8, "mean_A": 2.61}}, "Sc-C": {"shortest_A": 3.06}, "Sc-Si": {"shortest_A": 2.69, "within_3.37_A": {"pairs_per_nm2": 6.1, "mean_A": 2.88}}}, "work_of_separation_J_m2": 2.43, "work_of_parting_one_layer_within_the_wire_J_m2": 2.27, "found_by": "learned potentials' searches over translations and the number of the wire's formula units, with the lowest forms relaxed in r²SCAN. The orientation and termination were chosen, and the interface was kept sharp."}, "doubts": ["Some of these results are doubtful; see the notes after them."], "in_the_perfect_crystal": [{"defect": "Cl in place of Al, with one Al vacancy", "searched": {"PET-MAD": {"starts": 30, "forms": 9, "paths": 36}, "r²SCAN": {"forms": 3, "paths": 2, "further_tops_looked_at": 4}}, "forms": [{"form": "A", "Cl": {"neighbours_A": {"Sc": [2.52, 2.53], "Al": [2.62, 2.63]}, "next_atom_beyond_those_A": 3.21, "Voronoi_volume_A3": 21.6, "from_the_nearest_Al_site_A": 1.38, "Bader_charge_e": -0.97}, "emptiest_Al_site_before_it_was_emptied": {"neighbours_A": {"Sc": [2.89, 2.89, 2.89, 2.89], "Al": [2.89, 2.89, 2.89, 2.89, 2.89, 2.89, 2.89, 2.89]}, "next_atom_beyond_those_A": 4.09, "Voronoi_volume_A3": 17.1}, "nearest_atom_to_that_site_now_A": 1.51, "Cl_to_that_A": 1.51, "over_the_lowest_form_eV": {"r²SCAN": 0.0}}, {"form": "B", "Cl": {"neighbours_A": {"Sc": [2.79, 2.81, 2.86, 2.88], "Al": [2.8, 2.82, 2.82, 2.83, 3.24, 3.25, 3.26, 3.26]}, "next_atom_beyond_those_A": 3.67, "Voronoi_volume_A3": 18.0, "from_the_nearest_Al_site_A": 0.37, "Bader_charge_e": -1.0}, "emptiest_Al_site_before_it_was_emptied": {"neighbours_A": {"Sc": [2.89, 2.89, 2.89, 2.89], "Al": [2.89, 2.89, 2.89, 2.89, 2.89, 2.89, 2.89, 2.89]}, "next_atom_beyond_those_A": 4.09, "Voronoi_volume_A3": 17.1}, "nearest_atom_to_that_site_now_A": 2.85, "Cl_to_that_A": 4.09, "over_the_lowest_form_eV": {"r²SCAN": 1.08}}], "main_hops": [{"hop": 1, "between_forms": ["B", "A"], "atoms_that_move_A": [["Al", 2.97], ["Cl", 1.66]], "Cl_at_the_top": {"neighbours_A": {"Al": [2.59, 2.79, 2.96, 3.16, 3.21], "Sc": [2.6, 2.75, 3.08]}, "next_atom_beyond_those_A": 3.28, "Voronoi_volume_A3": 19.3, "Bader_charge_e": -1.0}, "top_over_its_two_ends_eV": {"r²SCAN": [0.52, 1.6]}, "top_over_the_lowest_form_eV": {"r²SCAN": 1.6}}], "lowest_route_in_any_direction": {"hops_in_a_repeat": 5, "repeat_A": 4.09, "highest_hop": 1, "migration_barrier_eV": {"r²SCAN": 1.6, "PBEsol": 1.51, "RPBE": 1.41}}}], "at_the_interface": [{"defect": "Cl in place of Al, with one Al vacancy", "searched": {"PET-MAD": {"starts": 192, "forms": 160, "paths": 221}, "r²SCAN": {"forms": 43, "paths": 45, "further_tops_looked_at": 19}}, "forms": [{"form": "A", "Cl": {"height_A": -0.76, "neighbours_A": {"Si": [2.19]}, "next_atom_beyond_those_A": 2.69, "Voronoi_volume_A3": 23.3, "from_the_nearest_Al_site_A": 0.85, "Bader_charge_e": -0.91}, "emptiest_Al_site_before_it_was_emptied": {"height_A": -1.22, "neighbours_A": {"Si": [2.79, 3.24, 3.29], "Al": [2.8, 2.86, 2.86, 2.87, 2.89, 3.05], "Sc": [2.82, 2.95, 2.97], "C": [3.12]}, "next_atom_beyond_those_A": 4.07, "Voronoi_volume_A3": 17.8}, "nearest_atom_to_that_site_now_A": 2.12, "Cl_to_that_A": 2.12, "over_the_lowest_form_eV": {"r²SCAN": 0.0}}, {"form": "B", "Cl": {"height_A": -1.63, "neighbours_A": {"Sc": [2.59, 2.63, 3.1], "Al": [2.63, 2.89, 2.89, 2.98, 3.15]}, "next_atom_beyond_those_A": 3.3, "Voronoi_volume_A3": 18.7, "from_the_nearest_Al_site_A": 0.51, "Bader_charge_e": -0.97}, "emptiest_Al_site_before_it_was_emptied": {"height_A": -1.23, "neighbours_A": {"Si": [2.73], "Sc": [2.83, 2.93, 2.94], "Al": [2.83, 2.86, 2.9, 2.9, 2.92, 2.96]}, "next_atom_beyond_those_A": 3.31, "Voronoi_volume_A3": 17.9}, "nearest_atom_to_that_site_now_A": 2.61, "Cl_to_that_A": 4.67, "over_the_lowest_form_eV": {"r²SCAN": 1.12}}, {"form": "C", "Cl": {"height_A": -1.59, "neighbours_A": {"Sc": [2.58, 2.64, 3.05], "Al": [2.67, 2.79, 2.96, 3.05, 3.19]}, "next_atom_beyond_those_A": 3.3, "Voronoi_volume_A3": 18.7, "from_the_nearest_Al_site_A": 0.48, "Bader_charge_e": -0.96}, "emptiest_Al_site_before_it_was_emptied": {"height_A": -1.23, "neighbours_A": {"Si": [2.73], "Sc": [2.83, 2.93, 2.94], "Al": [2.83, 2.86, 2.9, 2.9, 2.92, 2.96]}, "next_atom_beyond_those_A": 3.31, "Voronoi_volume_A3": 17.9}, "nearest_atom_to_that_site_now_A": 2.7, "Cl_to_that_A": 5.66, "over_the_lowest_form_eV": {"r²SCAN": 1.31}}, {"form": "D", "Cl": {"height_A": -1.59, "neighbours_A": {"Sc": [2.62, 2.74, 2.83], "Al": [2.77, 2.77, 2.94, 3.04, 3.34], "Si": [3.2]}, "next_atom_beyond_those_A": 3.38, "Voronoi_volume_A3": 19.1, "from_the_nearest_Al_site_A": 0.39}, "emptiest_Al_site_before_it_was_emptied": {"height_A": -1.2, "neighbours_A": {"Si": [2.53], "Al": [2.8, 2.85, 2.86, 2.94, 2.96, 3.01], "Sc": [2.89, 2.9, 3.0]}, "next_atom_beyond_those_A": 3.36, "Voronoi_volume_A3": 17.9}, "nearest_atom_to_that_site_now_A": 2.23, "Cl_to_that_A": 5.0, "over_the_lowest_form_eV": {"r²SCAN": 1.45}}], "main_hops": [{"hop": 1, "between_forms": ["A", "B"], "atoms_that_move_A": [["Al", 3.1], ["Cl", 2.01]], "Cl_at_the_top": {"height_A": -1.04, "neighbours_A": {"Al": [2.38], "Sc": [2.58, 2.73], "Si": [2.71]}, "next_atom_beyond_those_A": 3.13, "Voronoi_volume_A3": 21.0, "Bader_charge_e": -0.92}, "top_over_its_two_ends_eV": {"r²SCAN": [1.78, 0.66]}, "top_over_the_lowest_form_eV": {"r²SCAN": 1.78}}, {"hop": 2, "between_forms": ["one that isn't listed", "one that isn't listed"], "atoms_that_move_A": [["Al", 3.38], ["Sc", 2.06]], "Al_at_the_top": {"height_A": -0.99, "neighbours_A": {"Al": [2.47], "Si": [2.58, 3.01, 3.13], "Sc": [2.69, 2.77]}, "next_atom_beyond_those_A": 3.21, "Voronoi_volume_A3": 21.6}, "top_over_the_lowest_form_eV": {"r²SCAN": 2.13}}, {"hop": 3, "between_forms": ["D", "C"], "atoms_that_move_A": [["Al", 3.06]], "Al_at_the_top": {"height_A": -1.18, "neighbours_A": {"Al": [2.6, 2.63, 3.17], "Si": [2.76, 3.05], "Sc": [2.82], "C": [3.07]}, "next_atom_beyond_those_A": 3.33, "Voronoi_volume_A3": 21.9}, "top_over_its_two_ends_eV": {"r²SCAN": [0.76, 0.89]}, "top_over_the_lowest_form_eV": {"r²SCAN": 2.2}}], "lowest_route_along_[10-1]": {"hops_in_a_repeat": 27, "repeat_A": {"[10-1]": 5.78, "[-12-1]": 10.01}, "highest_hop": 3, "migration_barrier_eV": {"r²SCAN": 2.2, "PBEsol": 1.76, "RPBE": 1.91}}, "lowest_route_along_[-12-1]": {"hops_in_a_repeat": 27, "repeat_A": {"[10-1]": 5.78, "[-12-1]": 10.01}, "highest_hop": 3, "migration_barrier_eV": {"r²SCAN": 2.2, "PBEsol": 1.76, "RPBE": 1.91}}}], "result": {"in the perfect crystal": {"migration_barrier_eV": {"r²SCAN": 1.6, "PBEsol": 1.51, "RPBE": 1.41}}, "along [10-1]": {"migration_barrier_eV": {"r²SCAN": 2.2, "PBEsol": 1.76, "RPBE": 1.91}}, "along [-12-1]": {"migration_barrier_eV": {"r²SCAN": 2.2, "PBEsol": 1.76, "RPBE": 1.91}}, "segregation_energy_eV_negative_if_bound": {"r²SCAN": -2.28, "PBEsol": -1.77, "RPBE": -1.81}, "easiest_top_over_the_lowest_state_in_the_perfect_crystal_eV": {"r²SCAN": -0.08, "PBEsol": -0.01, "RPBE": 0.1}, "easiest_direction_less_the_perfect_crystal_eV": {"r²SCAN": 0.61, "PBEsol": 0.25, "RPBE": 0.5}, "agreement": "The methods agree on the sign. In r²SCAN, PBEsol and RPBE the migration barrier is higher along the interface. They span 0.36 eV, or 59% of the largest.", "with_the_segregation_energy_counted": {"about": "That difference plus the segregation energy is the change in the activation energy of the flux that this defect carries, while it's dilute and in equilibrium with the perfect crystal. A strongly bound one soon fills its sites, and then gains less. Another defect may carry more.", "easiest_direction_less_the_perfect_crystal_eV": {"r²SCAN": -1.67, "PBEsol": -1.52, "RPBE": -1.31}, "agreement": "The methods agree on the sign. In r²SCAN, PBEsol and RPBE that flux has a lower activation energy along the interface. They span 0.36 eV, or 22% of the largest."}, "log10_rates": {"about": "The common logarithm of (kT/h) exp(−E/kT), per second, with that migration barrier as E. The prefactor is assumed, and entropies and correlation are left out, so it may be off by a few powers of ten. It's for a defect that is already there.", "at_100_C": {"easiest direction": {"r²SCAN": -16.8, "PBEsol": -10.9, "RPBE": -12.9, "spread": 5.9}, "perfect crystal": {"r²SCAN": -8.7, "PBEsol": -7.5, "RPBE": -6.2, "spread": 2.5}}, "at_400_C": {"easiest direction": {"r²SCAN": -3.3, "PBEsol": -0.0, "RPBE": -1.2, "spread": 3.3}, "perfect crystal": {"r²SCAN": 1.2, "PBEsol": 1.8, "RPBE": 2.6, "spread": 1.4}}}}, "structures": {"of": "Cl in place of Al, with one Al vacancy, at the interface, relaxed in r²SCAN", "cell_A": [[11.5584, 0.0, 0.0], [-5.7792, 10.0099, 0.0], [-5.7792, 3.3366, 24.418]], "interface_at_z_A": 12.21, "symbols": "Sc Sc Sc Sc Si Si Si Si Si Si Si Si Si Si Si Si Si C C C C C C C C C C C C C Al Al Al Al Al Al Al Al Al Al Al Al Sc Sc Sc Sc Sc Sc Sc Sc Sc Sc Sc Sc Sc Sc Sc Sc Sc Sc Sc Sc Si Si Si Si Si Si Si Si Si Si Si Si Si C C C C C C C C C C C C C Si Si Si Si Si Si Si Si Si Si Si Si Si C C C C C C C C C C C C C Si Si Si Si Si Si Si Si Si Si Si Si Si C C C C C C C C C C C C C Al Al Al Al Al Al Al Al Al Al Al Al Al Al Al Al Al Al Al Al Al Al Al Al Al Al Al Al Al Al Al Al Al Al Al Al Al Al Al Al Al Al Al Al Al Al Al Al Al Al Al Al Al Al Al Al Al Al Cl", "lowest_form_A": [[-5.18, 3.93, 23.54], [-7.92, 8.92, 23.54], [0.69, 4.05, 23.54], [-2.21, 8.97, 23.66], [-7.99, 12.31, 20.99], [-5.74, 10.02, 20.95], [0.93, 3.04, 20.95], [-3.55, 7.73, 20.94], [-2.61, 10.75, 20.94], [4.05, 3.82, 20.98], [-1.35, 5.39, 20.95], [-0.47, 8.43, 20.94], [0.47, 11.5, 20.95], [-4.42, 4.65, 20.95], [1.76, 6.13, 20.98], [2.64, 9.21, 20.95], [-6.66, 6.95, 20.98], [-0.91, 3.6, 21.64], [-4.39, 11.3, 21.52], [2.26, 4.31, 21.63], [-2.21, 8.97, 21.46], [-1.26, 12.03, 21.52], [-6.19, 5.16, 21.63], [-0.03, 6.62, 21.52], [0.9, 9.69, 21.52], [-9.76, 12.78, 21.64], [-3.14, 5.92, 21.52], [3.08, 7.43, 21.63], [-7.51, 10.53, 21.64], [-5.33, 8.26, 21.52], [-3.39, 6.32, 23.55], [-2.06, 3.92, 23.54], [-6.55, 6.26, 23.64], [-6.66, 11.36, 23.54], [-5.06, 8.69, 23.52], [-9.47, 11.63, 23.54], [2.31, 6.57, 23.64], [3.39, 4.07, 23.64], [-0.54, 6.64, 23.52], [-1.02, 11.58, 23.52], [0.68, 9.27, 23.55], [-3.91, 11.32, 23.55], [-2.17, 8.98, 1.49], [0.76, 3.89, 1.47], [3.51, 8.98, 1.47], [6.54, 4.05, 1.47], [0.73, 7.32, 3.82], [3.65, 2.31, 3.84], [6.53, 7.33, 3.82], [9.42, 2.32, 3.83], [3.67, 5.66, 6.25], [0.78, 10.66, 6.26], [-2.11, 5.69, 6.21], [-4.98, 10.67, 6.24], [6.59, 3.96, 8.7], [3.75, 9.0, 8.57], [0.81, 4.05, 8.61], [-2.1, 9.01, 8.54], [-2.12, 2.36, 10.76], [-4.98, 7.4, 10.97], [3.84, 2.27, 11.13], [0.83, 7.21, 10.96], [-3.5, 7.65, 13.4], [-1.32, 5.29, 13.41], [-0.46, 8.5, 13.41], [0.84, 3.01, 13.47], [1.77, 6.12, 13.44], [2.62, 9.24, 13.45], [-2.76, 10.7, 13.42], [3.9, 3.88, 13.4], [4.84, 6.92, 13.4], [-5.85, 9.97, 13.44], [0.4, 11.58, 13.4], [-4.49, 4.59, 13.63], [-2.24, 2.28, 13.43], [-2.24, 8.95, 14.05], [-0.02, 6.66, 14.01], [0.85, 9.78, 14.06], [2.16, 4.34, 14.1], [3.08, 7.42, 14.07], [-7.6, 10.48, 14.1], [4.36, 2.04, 13.96], [5.29, 5.12, 14.04], [-5.34, 8.16, 14.0], [-4.5, 11.23, 14.08], [7.51, 2.83, 14.09], [-3.11, 5.84, 14.05], [-0.89, 3.55, 14.13], [-3.11, 5.87, 15.96], [-0.9, 3.57, 15.98], [-0.01, 6.66, 15.94], [-4.48, 11.26, 15.96], [2.19, 4.35, 15.98], [3.1, 7.42, 15.96], [-2.24, 8.96, 15.95], [-1.38, 12.04, 15.92], [5.29, 5.11, 15.96], [-5.34, 8.17, 15.93], [0.87, 9.75, 15.95], [-4.03, 2.8, 15.98], [-7.57, 10.5, 15.97], [-1.79, 7.16, 16.54], [0.42, 4.88, 16.58], [1.33, 7.95, 16.55], [2.64, 2.55, 16.55], [3.53, 5.63, 16.57], [-7.11, 8.7, 16.56], [-0.91, 10.26, 16.53], [5.74, 3.31, 16.55], [-4.91, 6.38, 16.55], [-4.01, 9.46, 16.55], [2.21, 11.02, 16.57], [-2.69, 4.08, 16.58], [-6.24, 11.78, 16.58], [-2.68, 4.08, 18.47], [-6.23, 11.79, 18.47], [0.43, 4.88, 18.47], [-4.0, 9.48, 18.44], [2.67, 2.55, 18.46], [3.55, 5.63, 18.47], [-1.79, 7.17, 18.44], [-0.89, 10.25, 18.44], [5.76, 3.3, 18.45], [-4.9, 6.4, 18.45], [1.33, 7.94, 18.45], [2.23, 11.02, 18.46], [-7.1, 8.71, 18.46], [-1.36, 5.37, 19.06], [0.88, 3.08, 19.07], [1.78, 6.14, 19.08], [-2.66, 10.77, 19.03], [4.0, 3.84, 19.08], [-6.67, 6.91, 19.08], [-0.44, 8.44, 19.03], [0.46, 11.52, 19.05], [-4.46, 4.58, 19.06], [-3.57, 7.68, 19.03], [2.69, 9.22, 19.06], [-8.0, 12.3, 19.09], [-5.77, 10.01, 19.05], [5.07, 1.49, 1.46], [0.66, 8.99, 1.46], [2.18, 1.42, 1.46], [2.14, 6.43, 1.53], [3.66, 3.97, 1.52], [-0.72, 6.45, 1.45], [-0.71, 1.43, 1.53], [-5.1, 8.99, 1.45], [7.89, 1.48, 1.53], [-3.59, 6.52, 1.46], [-2.15, 4.01, 1.52], [5.03, 6.52, 1.52], [2.17, 9.83, 3.86], [3.62, 7.32, 3.87], [-0.69, 9.83, 3.86], [5.08, 4.83, 3.87], [6.53, 2.33, 3.88], [2.2, 4.81, 3.87], [-3.6, 9.83, 3.85], [-2.14, 7.32, 3.85], [5.07, 9.82, 3.86], [-0.69, 4.81, 3.85], [0.76, 2.3, 3.85], [7.98, 4.83, 3.85], [5.13, 8.16, 6.23], [6.56, 5.64, 6.24], [2.23, 8.16, 6.22], [8.0, 3.17, 6.22], [3.68, 10.66, 6.19], [5.11, 3.16, 6.26], [-0.66, 8.17, 6.21], [0.78, 5.66, 6.22], [-3.57, 8.16, 6.22], [2.25, 3.16, 6.25], [-2.11, 10.68, 6.22], [-0.66, 3.17, 6.21], [-3.55, 6.52, 8.59], [-2.1, 4.06, 8.54], [5.16, 6.48, 8.63], [-0.61, 1.53, 8.54], [-4.96, 9.04, 8.6], [8.06, 1.49, 8.52], [2.27, 6.5, 8.6], [3.72, 4.0, 8.66], [-0.64, 6.52, 8.57], [5.11, 1.49, 8.62], [0.82, 8.97, 8.64], [2.27, 1.54, 8.66], [-0.74, 4.86, 10.91], [0.79, 2.45, 11.0], [-3.51, 9.92, 10.96], [-2.15, 7.33, 10.9], [-6.33, 9.97, 10.93], [6.61, 1.78, 10.9], [2.37, 4.82, 11.08], [2.42, 9.69, 10.98], [3.79, 7.25, 10.94], [-0.65, 9.62, 10.96], [7.06, 4.8, 11.45]], "top_of_the_easiest_route_A": [[-5.18, 3.93, 23.54], [-7.92, 8.92, 23.54], [0.69, 4.05, 23.54], [-2.21, 8.97, 23.66], [-7.99, 12.31, 20.99], [-5.74, 10.02, 20.95], [0.93, 3.04, 20.95], [-3.55, 7.73, 20.94], [-2.61, 10.75, 20.94], [4.05, 3.82, 20.98], [-1.35, 5.39, 20.95], [-0.47, 8.43, 20.94], [0.47, 11.5, 20.95], [-4.42, 4.65, 20.95], [1.76, 6.13, 20.98], [2.64, 9.21, 20.95], [-6.66, 6.95, 20.98], [-0.91, 3.6, 21.64], [-4.39, 11.3, 21.52], [2.26, 4.31, 21.63], [-2.21, 8.97, 21.46], [-1.26, 12.03, 21.52], [-6.19, 5.16, 21.63], [-0.03, 6.62, 21.52], [0.9, 9.69, 21.52], [-9.76, 12.78, 21.64], [-3.14, 5.92, 21.52], [3.08, 7.43, 21.63], [-7.51, 10.53, 21.64], [-5.33, 8.26, 21.52], [-3.39, 6.32, 23.55], [-2.06, 3.92, 23.54], [-6.55, 6.26, 23.64], [-6.66, 11.36, 23.54], [-5.06, 8.69, 23.52], [-9.47, 11.63, 23.54], [2.31, 6.57, 23.64], [3.39, 4.07, 23.64], [-0.54, 6.64, 23.52], [-1.02, 11.58, 23.52], [0.68, 9.27, 23.55], [-3.91, 11.32, 23.55], [-2.18, 8.94, 1.49], [0.76, 3.86, 1.46], [3.5, 8.95, 1.46], [6.53, 4.02, 1.47], [0.71, 7.24, 3.83], [3.63, 2.23, 3.83], [6.52, 7.26, 3.81], [9.4, 2.24, 3.83], [3.64, 5.54, 6.25], [0.75, 10.54, 6.26], [-2.15, 5.56, 6.25], [-5.0, 10.54, 6.21], [6.53, 3.83, 8.65], [3.69, 8.83, 8.56], [0.74, 3.88, 8.61], [-2.13, 8.9, 8.58], [-1.89, 2.12, 10.77], [-5.13, 7.0, 10.98], [4.01, 2.29, 11.14], [0.71, 7.07, 11.05], [-3.52, 7.68, 13.39], [-1.31, 5.4, 13.46], [-0.45, 8.56, 13.42], [0.85, 3.11, 13.48], [1.8, 6.17, 13.48], [2.63, 9.28, 13.47], [-2.75, 10.77, 13.37], [3.88, 3.89, 13.46], [4.83, 6.95, 13.43], [-5.85, 10.03, 13.45], [0.42, 11.62, 13.43], [-4.43, 4.66, 13.43], [-2.28, 2.35, 13.43], [-2.25, 9.0, 14.02], [0.0, 6.73, 14.02], [0.86, 9.82, 14.07], [2.18, 4.4, 14.16], [3.09, 7.47, 14.1], [-7.6, 10.54, 14.1], [4.38, 2.07, 13.99], [5.29, 5.14, 14.01], [-5.34, 8.22, 14.0], [-4.5, 11.3, 14.06], [7.52, 2.87, 14.1], [-3.09, 5.92, 14.08], [-0.91, 3.62, 14.1], [-3.11, 5.91, 15.96], [-0.9, 3.62, 15.98], [0.0, 6.71, 15.95], [-4.48, 11.3, 15.96], [2.2, 4.39, 16.02], [3.11, 7.46, 15.98], [-2.24, 9.0, 15.92], [-1.37, 12.07, 15.92], [5.31, 5.14, 15.93], [-5.34, 8.21, 15.93], [0.88, 9.79, 15.96], [-4.02, 2.84, 15.97], [-7.57, 10.54, 15.97], [-1.78, 7.21, 16.54], [0.43, 4.91, 16.58], [1.34, 7.98, 16.56], [2.65, 2.58, 16.56], [3.55, 5.66, 16.59], [-7.1, 8.74, 16.57], [-0.91, 10.28, 16.53], [5.75, 3.34, 16.55], [-4.9, 6.41, 16.54], [-4.01, 9.5, 16.53], [2.22, 11.05, 16.58], [-2.68, 4.12, 16.58], [-6.24, 11.83, 16.58], [-2.67, 4.1, 18.46], [-6.23, 11.82, 18.46], [0.43, 4.89, 18.47], [-4.0, 9.5, 18.44], [2.67, 2.56, 18.46], [3.56, 5.65, 18.48], [-1.78, 7.19, 18.44], [-0.89, 10.26, 18.44], [5.77, 3.32, 18.45], [-4.9, 6.42, 18.45], [1.33, 7.96, 18.46], [2.23, 11.04, 18.46], [-7.09, 8.73, 18.46], [-1.36, 5.39, 19.06], [0.88, 3.1, 19.07], [1.78, 6.16, 19.08], [-2.66, 10.79, 19.03], [4.01, 3.85, 19.08], [-6.67, 6.93, 19.08], [-0.44, 8.46, 19.03], [0.46, 11.54, 19.05], [-4.46, 4.6, 19.06], [-3.57, 7.7, 19.03], [2.69, 9.24, 19.06], [-8.0, 12.32, 19.09], [-5.77, 10.03, 19.05], [5.07, 1.45, 1.46], [0.65, 8.95, 1.46], [2.17, 1.38, 1.46], [2.12, 6.4, 1.52], [3.65, 3.93, 1.51], [-0.73, 6.41, 1.45], [-0.72, 1.39, 1.52], [-5.11, 8.96, 1.44], [7.88, 1.44, 1.53], [-3.59, 6.48, 1.46], [-2.15, 3.98, 1.52], [5.01, 6.48, 1.52], [2.15, 9.75, 3.85], [3.6, 7.25, 3.87], [-0.71, 9.75, 3.85], [5.07, 4.75, 3.86], [6.51, 2.25, 3.87], [2.18, 4.74, 3.86], [-3.61, 9.75, 3.85], [-2.16, 7.24, 3.86], [5.05, 9.75, 3.84], [-0.7, 4.74, 3.86], [0.74, 2.22, 3.84], [7.97, 4.76, 3.85], [5.09, 8.07, 6.18], [6.53, 5.53, 6.2], [2.18, 8.03, 6.23], [7.97, 3.05, 6.21], [3.65, 10.54, 6.18], [5.1, 3.04, 6.23], [-0.71, 8.05, 6.22], [0.75, 5.56, 6.23], [-3.6, 8.04, 6.24], [2.19, 3.05, 6.2], [-2.12, 10.56, 6.22], [-0.68, 3.05, 6.2], [-3.57, 6.36, 8.67], [-2.12, 3.84, 8.54], [5.16, 6.46, 8.43], [-0.59, 1.33, 8.52], [-4.97, 8.91, 8.68], [8.06, 1.32, 8.53], [2.22, 6.33, 8.65], [3.58, 3.82, 8.5], [-0.7, 6.39, 8.61], [5.15, 1.34, 8.67], [0.78, 8.83, 8.66], [2.31, 1.42, 8.57], [-0.89, 4.81, 10.92], [-3.48, 4.51, 11.06], [-4.22, 10.9, 11.03], [-2.27, 7.24, 10.95], [-6.46, 9.58, 10.92], [6.83, 1.92, 10.96], [1.78, 4.22, 11.39], [2.31, 9.62, 10.98], [3.57, 7.23, 11.07], [-0.67, 9.59, 11.0], [5.1, 4.73, 10.65]]}, "notes_on_the_results": {"doubts": ["For Cl in place of Al, with one Al vacancy, at the interface: in this narrow cell it can travel through its periodic image, by a closed row of displaced atoms or by leaving a part of itself behind, which is no lone defect's route. Such forms, and the hops whose proposed paths do so, were set aside. ", "At the interface a lone Al vacancy's lowest form has antisites in r²SCAN. Those weren't sought systematically beside the guest, so the pair may be only metastable, and its values don't compare with that vacancy's."]}, "run_times": ["search for forms and paths on the learned potential PET-MAD, 4 runs (199 atoms): 34 to 2,848 s each on 16 vCPUs (AMD EPYC, AMD EPYC 9755, Intel Xeon 6975P-C).", "r²SCAN relaxations of forms, paths and saddles in the DFT code, 29 runs (199 atoms): 9 to 147 s each on one H100.", "force constants on the learned potential PET-MAD, from which DFT's optimiser starts, 16 runs (199 atoms): 63 to 838 s each on 8 vCPUs (AMD EPYC, AMD EPYC 9755, Intel Xeon).", "search for forms and paths on the learned potential PET-MAD, 27 runs (107 to 199 atoms): 2 to 371 s each on 8 vCPUs (AMD EPYC, AMD EPYC 9755, Intel Xeon).", "r²SCAN single point, with a search for lower electronic states, in the DFT code, 7 runs (199 atoms): 33 to 48 s each on one H100.", "PBEsol stresses of the perfect crystal, for its lattice, in the DFT code (4 atoms): 5 s on 16 vCPUs (AMD EPYC).", "PBEsol single point, with a search for lower electronic states, in the DFT code, 2 runs (199 atoms): 22 to 23 s each on one H100.", "RPBE stresses of the perfect crystal, for its lattice, in the DFT code (4 atoms): 5 s on 16 vCPUs (AMD EPYC).", "RPBE single point, with a search for lower electronic states, in the DFT code, 2 runs (199 atoms): 23 to 26 s each on one H100.", "r²SCAN single point, with a search for lower electronic states, in the DFT code (200 atoms): 32 s on one H200.", "PBEsol single point, with a search for lower electronic states, in the DFT code (200 atoms): 20 s on one H200.", "RPBE single point, with a search for lower electronic states, in the DFT code (200 atoms): 20 s on one H200.", "r²SCAN relaxations of forms, paths and saddles in the DFT code, 5 runs (107 atoms): 75 to 909 s each on 8 vCPUs (AMD EPYC 9755).", "r²SCAN single point, with a search for lower electronic states, in the DFT code, 4 runs (107 to 108 atoms): 278 to 327 s each on 8 vCPUs (AMD EPYC, AMD EPYC 9755).", "PBEsol single point, with a search for lower electronic states, in the DFT code, 3 runs (107 to 108 atoms): 92 to 133 s each on 8 vCPUs (AMD EPYC, AMD EPYC 9755).", "RPBE single point, with a search for lower electronic states, in the DFT code, 3 runs (107 to 108 atoms): 113 to 143 s each on 8 vCPUs (AMD EPYC, AMD EPYC 9755)."]}